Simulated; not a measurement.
{"formula": "SrCo2V2O8", "space_group": "I4_1cd", "property": "piezoelectric response", "method": {"name": "r²SCAN+U (U = 2.3 eV on Co and 1 eV on V), from the Berry phases and stresses of strained cells, the Born charges and the vibrations at Γ, at 0 K, with those charges from Berry phases, and with the electronic permittivity in HSE06, in its magnetic order", "program": "dft", "known_error": "In our tests of r²SCAN on three crystals like wurtzite, d₃₃ was 2 to 20% from the measured one, and a soft crystal's coefficients, or those whose electrons' and atoms' parts largely cancel, can be much further off; none of those tests was on a magnet."}, "notes": ["Perturbation theory here doesn't take r²SCAN with spin, so the electronic permittivity, on which k² and g rest in part, is HSE06's. In our tests HSE06's electronic permittivity was 5% below the measured one in MnO, and 7 to 25% below PBEsol+U's in four oxides.", "The coefficients are the independent ones of one domain, in Voigt's notation, with x along a and y in the plane of a and b. e is for a held strain, and d for a free crystal. Both change sign in the inverted crystal.", "The remaining notes are on the crystal's structure and ground state.", "In our tests on oxides, the gap in r²SCAN with a U missed measured ones by 0.5 eV on average, and was about as often too wide as too narrow.", "r²SCAN+U can choose the wrong magnetic order, or give one to a crystal that really has none."], "caution": "Some of these results are doubtful; see the notes after them.", "values": {"largest_longitudinal_e_C_per_m2": 0.61, "largest_longitudinal_d_pC_per_N": 4.3, "largest_shear_d_pC_per_N": 6.7, "size_of_hydrostatic_d_pC_per_N": 4.2, "largest_longitudinal_g_mV_m_per_N": 36.7, "largest_thickness_coupling_k2_percent": 2.2, "largest_shear_thickness_coupling_k2_percent": 1.9, "largest_clamped_film_e31f_C_per_m2": 0.12, "largest_harvesting_figure_GPa": 0.13, "e_C_per_m2": {"e15": -0.32, "e31": -0.27, "e33": -0.61}, "d_pC_per_N": {"d15": -6.7, "d31": 0.0, "d33": -4.3}, "elastic_constants_GPa": {"C11": 157, "C12": 67.0, "C13": 64.2, "C33": 144, "C44": 48.3, "C66": 43.1}}, "structure": {"cell": {"a": 12.256, "c": 8.457}, "sites": [["Sr", "8a", 0, 0, 0], ["Co", "16b", 0.1666, 0.1702, 0.2883], ["V", "16b", 0.0796, 0.2616, 0.9178], ["O", "16b", 0.0007, 0.173, 0.3197], ["O", "16b", 0.0035, 0.3554, 0.5076], ["O", "16b", 0.1559, 0.1831, 0.048], ["O", "16b", 0.1594, 0.332, 0.782]], "relaxed_in": "r²SCAN+U (U = 2.3 eV on Co and 1 eV on V)", "starting_structure": "a calculated one from the Materials Project"}, "ground_state": {"method": "r²SCAN+U", "program": "dft", "energy_above_hull_meV_per_atom": 0, "magnetic_order": "antiferromagnetic"}, "notes_on_the_results": {"notes": ["The longitudinal e is largest in size along c, at −0.61 C/m². Of that, +0.06 comes from the electrons with the atoms held, and −0.67 from the atoms' shifts, to which the vibration at 60 cm⁻¹ (48% Sr, 24% O and 22% V, by kinetic energy) gives −0.53.", "A plate's most nearly longitudinal thickness vibration has a coupling k² of up to 2.2%, with the plate's normal along c. Along it, the static permittivity with the cell held is 12.9, and the stiffness against stretching is 144 GPa. A shear thickness vibration's k² is up to 1.9%, with the normal along any direction normal to c. Its motion is along (x, y, z) = (0.00, 0.00, 1.00) if the normal lies along x, with an e of 0.32 C/m² in size and a stiffness at zero field of 48.3 GPa. The static permittivity along that normal is 12.6.", "In a film that its substrate holds in the plane, the transverse coefficient e₃₁,f, which is the charge on its faces for a stretch in the plane, is up to 0.12 C/m² in size, with the film's normal along any direction 53° from c. With that normal, e₃₁,f is +0.12 C/m² for a stretch along (x, y, z) = (−0.60, 0.00, 0.80) if the normal lies between x and z, against +0.04 for one across that. Of the +0.12, −0.01 comes from the electrons with the atoms held, and +0.13 from the atoms' shifts, to which the vibration at 73 cm⁻¹ (79% Sr and 11% O, by kinetic energy) gives +0.13. The harvesting figure e₃₁,f²/ε is up to 0.13 GPa, with the normal along any direction 53° from c, where the film's relative permittivity is 13.0.", "In size, the largest longitudinal d is 4.3 pC/N, along any direction 16° from c. The largest voltage coefficient g of a plate with electrodes on its faces, which is d over the free crystal's permittivity, both along its normal, is 36.7 mV m/N, along any direction 18° from c. The largest shear coefficient of any cut is 6.7 pC/N in size, with the field along any direction normal to c, and the shear in a plane that contains the field. The hydrostatic coefficient, which is the polarisation that an equal pressure on all sides gives, is 4.2 pC/N in size. For a field along the polar axis, in whichever sense gives the larger result, the least of the three principal strain coefficients is 0.0 pC/N. That is no further from zero than its error of 0.8 pC/N, so its sign isn't settled.", "A comparison in PBEsol, with a U of 3.32 eV on Co and 2.4 eV on V, on the crystal relaxed again, gave no result. One of its runs stopped before its end. That relaxation, and any run in PBEsol with phonons or Berry phases, count in this record's times, but not in its values."]}, "run_times": {"this_property": ["r²SCAN+U finite-difference Γ-point phonons with their ground state (52 atoms, 32 k-points, spin-polarised): 59 min on 16 vCPUs (AMD EPYC).", "r²SCAN+U single point with Berry-phase polarisation, 45 runs (52 atoms, spin-polarised): from 78 s (3×3×3 k-mesh) to 7.9 min (4×4×4 k-mesh) on 16 vCPUs, summing to 3.5 h.", "HSE06 single point (52 atoms, 3×3×3 k-mesh, spin-polarised): 2.3 h on 16 vCPUs (Intel Xeon).", "HSE06 DFPT permittivity and Born charges with their ground state (52 atoms, 3×3×3 k-mesh, further k-points of its own for the field's response, spin-polarised): 74 min on 32 vCPUs (Intel Xeon).", "PBEsol+U single point, 3 runs (52 atoms, spin-polarised): from 29 s (3×3×3 k-mesh) to 2.5 min (81 k-points) on 16 vCPUs (Intel Xeon), summing to 3.8 min.", "PBEsol+U search for the lowest filling of the orbitals (52 atoms, 2×2×2 k-mesh, spin-polarised, light settings): 6.3 min on 16 vCPUs (Intel Xeon).", "PBEsol+U relaxation (52 atoms, 3×3×3 k-mesh, spin-polarised, 6 steps): 83 s on 16 vCPUs (Intel Xeon).", "PBEsol+U single point with band energies, 2 runs (52 atoms, 81 k-points, spin-polarised): 85 s (bands at 4 k-points) and 3.0 min (bands at 32 k-points) on 16 vCPUs (Intel Xeon).", "PBEsol+U DFPT Γ-point phonons, permittivity and Born charges with their ground state, unfinished (52 atoms, 32 k-points, spin-polarised): 7.5 h on 32 vCPUs (Intel Xeon).", "Together these used 392 vCPU-hours."]}}